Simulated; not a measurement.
{"formula": "Li4MnNp3Se8", "space_group": "R-3m", "property": "relaxed structure and formation energy", "method": {"name": "r²SCAN", "program": "dft", "known_error": "On compounds of Pa to Cm in our tests, with or without rVV10, it missed over 50 measured formation enthalpies by 0.07 to 0.08 eV per atom and 147 volumes by 2.2% on average."}, "notes": ["A learned potential took the relaxation's first steps, and DFT finished it. No distortion of lower symmetry was looked for, except any that an order of spins or orbitals brings, so the crystal may be unstable against one.", "The values with spin–orbit coupling rest on a further run, with no atom moved and the spins started along c. All the others leave it out. With Pa to Cm we haven't tested the coupling's effect on the formation energy against measurement, and it can differ much between functionals and between programs.", "The hull is built from a list of measured and predicted phases of these elements, in the same method. Most of those were relaxed by a learned potential and then loosely by DFT, which in a few left the potential's cell as it was.", "In our tests the cohesive energies of 22 transition metals missed by 0.4 eV per atom on average, and a compound carries its elements' errors in proportion.", "In our tests the cohesive energies of Th to Cm missed by up to 1 eV per atom.", "The states at the Fermi level are averaged over about 0.1 eV.", "A label such as Li1 counts that element's sites, in the structure's order.", "Our list of phases has no other structure of this formula, so none was compared.", "A partly filled 5f shell has several states in r²SCAN, and a calculation can end in one that is up to 0.1 eV per atom above the lowest, with another gap and another ranking of the magnetic orders.", "The moments on neptunium are the spins alone, without the orbital moment, which opposes the spin and is usually as large or larger. The real moments on neptunium, and their order, may be quite different, or they may vanish.", "Neptunium has no stable isotope, so this crystal is radioactive.", "Without a U, r²SCAN can turn an insulating sulfide or selenide with moments into a metal, as r²SCAN did GaV₄S₈ in our tests, though most such metals had no gap in HSE06 either.", "r²SCAN can give a metal moments that are too large, or that the real one lacks, and can choose the wrong order."], "caution": "Some of these results are doubtful; see the notes after them.", "structure": {"cell": {"a": 8.12, "c": 19.513}, "sites": [["Li", "3a", 0, 0, 0], ["Li", "9e", 0.5, 0, 0], ["Mn", "3b", 0, 0, 0.5], ["Np", "9d", 0.5, 0, 0.5], ["Se", "6c", 0, 0, 0.2528], ["Se", "18h", 0.1619, 0.8381, 0.5839]], "relaxed_in": "r²SCAN", "before_relaxation": {"source": "a calculated one from the Alexandria database", "space_group": "R-3m", "cell": {"a": 8.077, "c": 19.424}, "sites": [["Li", "3a", 0, 0, 0], ["Li", "9e", 0.5, 0, 0], ["Mn", "3b", 0, 0, 0.5], ["Np", "9d", 0.5, 0, 0.5], ["Se", "6c", 0, 0, 0.2535], ["Se", "18h", 0.1617, 0.8383, 0.5832]]}}, "values": {"formation_energy_eV_per_atom": -1.573, "energy_above_hull_meV_per_atom": 13, "cohesive_energy_eV_per_atom": 4.25, "band_gap_eV": 0.0, "states_at_fermi_level_per_eV_per_atom": 0.17, "unenhanced_sommerfeld_coefficient_mJ_per_K2_per_mol_of_atoms": 0.39, "density_g_per_cm3": 6.37, "volume_Å3_per_atom": 23.22, "magnetic_order": "antiferromagnetic", "kind_of_order_is_decided_in_this_method": true, "net_moment_μB_per_formula_unit": 0.0, "formation_energy_with_spin_orbit_eV_per_atom": -1.549, "band_gap_with_spin_orbit_eV": 0.0, "states_at_fermi_level_with_spin_orbit_per_eV_per_atom": 0.17, "dimensions_of_bonding": 3, "is_polar": false, "nearest_neighbours_Å": {"Mn–Se": 2.8, "Li–Se": 2.82, "Np–Se": 2.88}, "neighbours": {"Li1": "6 Se at 2.90 Å [LiSe₆ octahedron]", "Li2": "6 Se at 2.82 Å [LiSe₆ octahedron]", "Mn": "6 Se at 2.80 Å [MnSe₆ octahedron]", "Np": "6 Se (2 at 2.88 and 4 at 2.89 Å) [NpSe₆ octahedron]", "Se1": "3 Li at 2.82 Å and 3 Np at 2.88 Å", "Se2": "1 Mn at 2.80 Å, 3 Li (2 at 2.82 and 1 at 2.90 Å) and 2 Np at 2.89 Å"}, "lowest_mixture_of_other_formulas": [{"formula": "Np3Se5", "space_group": "Pnma", "share_of_atoms": 0.5, "formation_energy_eV_per_atom": -1.865, "structure_is_from": "the Materials Project"}, {"formula": "Li2Se", "space_group": "Fm-3m", "share_of_atoms": 0.375, "formation_energy_eV_per_atom": -1.429, "structure_is_from": "the Materials Project"}, {"formula": "MnSe", "space_group": "F-43m", "share_of_atoms": 0.125, "formation_energy_eV_per_atom": -0.94, "structure_is_from": "the Materials Project"}], "energy_above_that_mixture_meV_per_atom": 13}, "notes_on_the_results": {"notes": ["Through its 6 Se, Li1 shares edges with 6 Li and 6 Np, and corners with 6 Mn. Through its 6 Se, Li2 shares edges with 6 Li, 2 Mn and 4 Np, and corners with 6 Np. Through its 6 Se, Mn shares edges with 6 Li and 6 Np, and corners with 6 Li. Through its 6 Se, Np shares edges with 6 Li, 2 Mn and 4 Np, and corners with 6 Li.", "The formation energy is relative to bcc Li, antiferromagnetic δ-Mn (lower in r²SCAN than its usual form), α-Np and trigonal Se.", "The MnSe in the mixture lies 40 meV per atom below its usual form, which is in space group Fm-3m (COD 1541251).", "The Mn ions lie on a symmetry axis and, by a rough count from the net moment, may have their d level partly filled, and no run started from a Jahn–Teller distortion that alternates from ion to ion. So r²SCAN could have missed a gap that needs such a distortion, or an order of the orbitals or charges.", "Its Fermi level lies about 0.3 eV below a gap of about 0.8 eV, with 2 holes between them for every 32 atoms. r²SCAN puts the filled 5f levels of neptunium too high and the empty ones too low, which can close a gap."]}, "run_times": {"relaxation_and_ground_state": ["The learned potential PET-OMat, first guess at the structure, which DFT may not use (16 atoms): 9 s on 4 vCPUs (Intel Xeon).", "r²SCAN single point (16 atoms, 3×3×3 k-mesh, spin-polarised): 54 s on 4 vCPUs (Intel Xeon).", "r²SCAN single point, 10 runs (spin-polarised): from 23 s (16 atoms, 128 k-points, light settings) to 19 min (32 atoms, 64 k-points, light settings) on 16 vCPUs, summing to 40 min.", "r²SCAN relaxation, 2 runs (16 atoms, spin-polarised, 6 steps): 4.1 min (5×5×5 k-mesh) and 8.6 min (676 k-points) on 16 vCPUs (Intel Xeon).", "r²SCAN single point, with its SCF unconverged (32 atoms, 64 k-points, spin-polarised, light settings): 12 min on 16 vCPUs (Intel Xeon).", "r²SCAN single point with band energies (32 atoms, 338 k-points, bands at 35 k-points, spin-polarised): 7.0 min on 16 vCPUs (Intel Xeon).", "r²SCAN single point with density of states (32 atoms, 36 k-points, 288-point k-mesh for the density of states, spin-polarised): 89 s on 16 vCPUs (Intel Xeon).", "r²SCAN+SOC single point with density of states (32 atoms, 36 k-points, 288-point k-mesh for the density of states): 36 min on 16 vCPUs (Intel Xeon).", "Together these used 29 vCPU-hours."]}}